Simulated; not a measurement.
{"formula": "Pd14PtSe", "space_group": "Amm2", "property": "relaxed structure and formation energy", "method": {"name": "r²SCAN", "program": "dft", "known_error": "On alloys and other crystals with few anions or none in our tests, it missed measured formation enthalpies by 0.05 eV per atom and volumes by 1.5% on average. Its competing phases and elements may have used any of our builds. Put on one zero, their energies agreed within 0.13 meV per atom in nine of ten, but about one magnetic run in fifty ended in another state."}, "notes": ["A learned potential took the relaxation's first steps, and DFT finished it. No distortion of lower symmetry was looked for, except any that an order of spins or orbitals brings, so the crystal may be unstable against one.", "The values with spin–orbit coupling rest on a further run, with no atom moved and the spins started along c. All the others leave it out.", "The hull is built from a list of measured and predicted phases of these elements, in the same method. Most of those were relaxed by a learned potential and then loosely by DFT, which in a few left the potential's cell as it was.", "In our tests the cohesive energies of 22 transition metals missed by 0.4 eV per atom on average, and a compound carries its elements' errors in proportion.", "The states at the Fermi level are averaged over about 0.1 eV.", "A label such as Pd1 counts that element's sites, in the structure's order.", "The formation energy is relative to fcc Pd (ferromagnetic in r²SCAN, unlike the real metal; the moments lower that metal by about 10 meV per Pd atom), fcc Pt and trigonal Se.", "Our list of phases has no other structure of this formula, so none was compared."], "caution": "Some of these results are doubtful; see the notes after them.", "values": {"formation_energy_eV_per_atom": 0.017, "energy_above_hull_meV_per_atom": 78, "cohesive_energy_eV_per_atom": 4.08, "band_gap_eV": 0.0, "states_at_fermi_level_per_eV_per_atom": 1.32, "unenhanced_sommerfeld_coefficient_mJ_per_K2_per_mol_of_atoms": 3.11, "density_g_per_cm3": 12.05, "volume_Å3_per_atom": 15.19, "magnetic_order": "ferromagnetic", "kind_of_order_is_decided_in_this_method": false, "net_moment_μB_per_formula_unit": 4.11, "formation_energy_with_spin_orbit_eV_per_atom": 0.015, "band_gap_with_spin_orbit_eV": 0.0, "states_at_fermi_level_with_spin_orbit_per_eV_per_atom": 1.38, "dimensions_of_bonding": 3, "is_polar": true, "nearest_neighbours_Å": {"Pd–Se": 2.51, "Pd–Pt": 2.72, "Pd–Pd": 2.74}, "neighbours": {"Pd1, Pd2 and Pd5": "12 Pd at 2.74 to 2.82 Å [anticuboctahedron]", "Pd3": "11 Pd at 2.74 to 2.80 Å and 1 Se at 3.10 Å", "Pd4": "11 Pd at 2.76 to 2.81 Å and 1 Pt at 2.81 Å [cuboctahedron]", "Pd6": "2 Se at 2.51 and 3.04 Å, 2 Pt at 2.72 and 2.82 Å and 8 Pd at 2.74 to 2.86 Å", "Pd7": "1 Se at 2.67 Å, 10 Pd at 2.76 to 2.84 Å and 1 Pt at 2.76 Å", "Pt": "10 Pd at 2.72 to 2.82 Å and 2 Se at 2.83 Å", "Se": "10 Pd (6 at 2.51 to 2.67 and 4 at 3.04 to 3.10 Å) and 2 Pt at 2.83 Å [SePd₁₀Pt₂ anticuboctahedron]"}, "lowest_mixture_of_other_formulas": [{"formula": "Pd7Pt", "space_group": "Fm-3m", "share_of_atoms": 0.5, "formation_energy_eV_per_atom": -0.015, "structure_is_from": "Alexandria"}, {"formula": "Pd4Se", "space_group": "P-42_1c", "share_of_atoms": 0.312, "formation_energy_eV_per_atom": -0.174, "structure_is_from": "the Materials Project"}, {"formula": "Pd", "share_of_atoms": 0.188}], "energy_above_that_mixture_meV_per_atom": 78}, "structure": {"cell": {"a": 9.086, "b": 5.601, "c": 9.553}, "sites": [["Pd", "2a", 0, 0, 0], ["Pd", "2a", 0, 0, 0.4986], ["Pd", "4c", 0.2454, 0, 0.6711], ["Pd", "4c", 0.2485, 0, 0.1742], ["Pd", "4d", 0, 0.2496, 0.7502], ["Pd", "4e", 0.5, 0.2448, 0.6027], ["Pd", "8f", 0.252, 0.2487, 0.9225], ["Pt", "2b", 0.5, 0, 0.3451], ["Se", "2b", 0.5, 0, 0.8867]], "relaxed_in": "r²SCAN", "before_relaxation": {"source": "a calculated one from the Alexandria database", "space_group": "Amm2", "cell": {"a": 9.169, "b": 5.666, "c": 9.611}, "sites": [["Pd", "2a", 0, 0, 0], ["Pd", "2a", 0, 0, 0.4991], ["Pd", "4c", 0.2467, 0, 0.6723], ["Pd", "4c", 0.2491, 0, 0.1748], ["Pd", "4d", 0, 0.2499, 0.7502], ["Pd", "4e", 0.5, 0.2458, 0.6025], ["Pd", "8f", 0.2522, 0.2488, 0.9232], ["Pt", "2b", 0.5, 0, 0.346], ["Se", "2b", 0.5, 0, 0.881]]}}, "notes_on_the_results": {"notes": ["The magnetic order is undecided, since the lowest states are too close to rank with confidence. DFT often gives a metal weak moments that the real one lacks, so this one's may not be real."]}, "run_times": {"relaxation_and_ground_state": ["The learned potential PET-MAD, first guess at the structure, which DFT may not use (16 atoms): 11 s on 4 vCPUs (Intel Xeon).", "r²SCAN single point, 2 runs (16 atoms): 15 s (144 k-points, light settings) and 19 s (48 k-points, spin-polarised) on 4 vCPUs (AMD EPYC).", "r²SCAN single point, 50 runs: from 10 s (16 atoms, 144 k-points, spin-polarised, light settings) to 2.2 min (16 atoms, 1,008 k-points, spin-polarised) on 16 vCPUs, summing to 34 min.", "r²SCAN relaxation, 2 runs (16 atoms, 180 k-points): 55 s (6 steps) and 92 s (spin-polarised, 4 steps) on 16 vCPUs (Intel Xeon).", "r²SCAN single point with band energies (16 atoms, 1,008 k-points, bands at 154 k-points, spin-polarised): 3.0 min on 16 vCPUs (Intel Xeon).", "r²SCAN single point with density of states (16 atoms, 90 k-points, 720-point k-mesh for the density of states, spin-polarised): 42 s on 16 vCPUs (Intel Xeon).", "r²SCAN+SOC single point with density of states (16 atoms, 90 k-points, 720-point k-mesh for the density of states): 2.9 min on 16 vCPUs (Intel Xeon).", "Together these used 12 vCPU-hours."]}}